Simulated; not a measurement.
{"formula": "Sc3Te2S2", "space_group": "C2/m", "property": "lattice thermal conductivity", "of": {"temperature_K": 300}, "method": {"name": "the phonons' Boltzmann equation with three-phonon, four-phonon and isotope scattering but none by electrons, and wave-like tunnelling between branches, on forces from r²SCAN", "program": "The DFT code, phono3py 4.13 and FourPhonon 1.3, with our own scripts for the force constants", "known_error": "In our test on six metals, against the lattice's part in published calculations that have the electrons' scattering, three came within 15% and three were about 2 to 4 times too high, and four carbides and nitrides that we checked for their high values were 4 to 9 times too high."}, "notes": ["The crystal is taken as perfectly ordered, and any mixing of its elements on one kind of site, as in a solid solution, would usually lower the conductivity, and greatly if their masses differ widely.", "The conductivity is a mean over directions, for the perfect lattice as it is at 0 K, whether or not that survives to this temperature.", "The force constants were fitted to the forces in 206 randomly displaced supercells, without the long-range forces of Born charges, which need a gap.", "In r²SCAN the crystal has no gap, or one of under 0.1 eV. Heat that electrons carry, which is most of a good metal's, is left out, and so is their scattering of phonons. In our test, InAs, InSb and black phosphorus, whose calculated gaps are under 0.1 eV, came within 13% of their measured conductivities. Cu, TiC and θ-TaN came within 15% of the lattice's part in published calculations that have that scattering, but W was 4 times as high. Al was about 2 to 3.5 times as high as published even without it.", "The strongest bonds set the cubic forces' share, which says little of a loosely held atom.", "The carriers' medians are weighted by the heat that each mode carries, and that of the free path needn't be the product of the other two. These medians follow whichever modes still carry the heat, so more scattering can raise them.", "Branches are counted from the lowest at each wavevector.", "The phonons' mesh has 1,710 wavevectors, and a listed mode's share of the heat is that of all its equivalent wavevectors together. The modes nearest Γ also stand for the longer waves that the mesh misses, so their shares, and those of the lowest frequencies, depend on the mesh.", "Tunnelling between branches is in the conductivity, and is left out of the shares of the heat and of the medians. Tunnelling isn't calculated again for any figure in grains, with one isotope or without four-phonon scattering.", "The grains' walls are taken to scatter every phonon.", "The heat capacity and the diffusivity too are the vibrations' alone.", "The supercells' electrons are smeared by 0.2 eV, which weakens any anomaly that comes from the Fermi surface.", "Wavevectors q are in the reciprocal axes of the conventional cell.", "The values leave out spin–orbit coupling."], "caution": "Some of these results are doubtful; see the notes after them.", "structure": {"cell": {"a": 12.669, "b": 3.81, "c": 6.983, "beta": 98.26}, "sites": [["Sc", "2a", 0, 0, 0], ["Sc", "4i", 0.2413, 0, 0.769], ["Te", "4i", 0.1199, 0, 0.3793], ["S", "4i", 0.3714, 0, 0.0985]], "relaxed_in": "r²SCAN", "starting_structure": "a calculated one from the Alexandria database"}, "values": {"conductivity_W_per_m_K": 6.0, "conductivity_by_axis_W_per_m_K": {"a": 5.4, "b": 7.2, "c": 5.2}, "principal_conductivities_W_per_m_K": [4.5, 6.3, 7.2], "isotopically_pure_conductivity_W_per_m_K": 6.1, "conductivity_in_100_nm_grains_W_per_m_K": 3.8, "lattice_thermal_diffusivity_mm2_per_s": 3.7, "isochoric_heat_capacity_MJ_per_m3_K": 1.62, "heat_carriers": {"median_free_path_nm": 44, "median_speed_km_per_s": 2.4, "median_lifetime_ps": 17, "percent_of_heat_capacity_that_carries_half_the_heat": 1.7}, "frequency_below_which_heat_is_carried_cm-1": {"50%": 55, "90%": 116}, "percent_of_heat_by_frequency_cm-1": {"0 to 20": 6, "20 to 40": 27, "40 to 60": 24, "60 to 80": 18, "80 to 100": 10, "100 to 120": 6, "120 to 140": 3, "140 to 160": 2, "over 160": 3}, "percent_of_heat_by_branch": {"1": 31, "2": 26, "3": 21, "4": 4, "5": 3, "6": 7, "7 to 21": 8}, "modes_that_carry_the_most_heat": [{"branch": 3, "at": "q = (1/5, 0, 0)", "equivalent_wavevectors": 2, "frequency_cm-1": 26, "speed_km_per_s": 4.8, "lifetime_ps": 130, "percent_of_heat": 2.8}, {"branch": 1, "at": "q = (1/5, 1/19, 0)", "equivalent_wavevectors": 4, "frequency_cm-1": 20, "speed_km_per_s": 2.9, "lifetime_ps": 180, "percent_of_heat": 2.2}, {"branch": 2, "at": "q = (0, 0, 1/9)", "equivalent_wavevectors": 2, "frequency_cm-1": 16, "speed_km_per_s": 3.8, "lifetime_ps": 140, "percent_of_heat": 1.9}, {"branch": 3, "at": "q = (0, 1/19, 0)", "equivalent_wavevectors": 2, "frequency_cm-1": 25, "speed_km_per_s": 5.3, "lifetime_ps": 71, "percent_of_heat": 1.6}, {"branch": 3, "at": "q = (0, 1/19, 1/9)", "equivalent_wavevectors": 4, "frequency_cm-1": 32, "speed_km_per_s": 4.5, "lifetime_ps": 46, "percent_of_heat": 1.4}, {"branch": 1, "at": "q = (1/5, 1/19, −1/9)", "equivalent_wavevectors": 4, "frequency_cm-1": 22, "speed_km_per_s": 3.0, "lifetime_ps": 97, "percent_of_heat": 1.3}, {"branch": 1, "at": "q = (0, 0, 1/9)", "equivalent_wavevectors": 2, "frequency_cm-1": 13, "speed_km_per_s": 2.3, "lifetime_ps": 230, "percent_of_heat": 1.2}, {"branch": 3, "at": "q = (1/5, 0, −1/9)", "equivalent_wavevectors": 2, "frequency_cm-1": 35, "speed_km_per_s": 4.9, "lifetime_ps": 46, "percent_of_heat": 1.0}], "heat_capacity_weighted_anharmonic_linewidth_percent_of_frequency": 1.3, "cubic_forces_at_classical_thermal_displacements_percent_of_harmonic": 18, "four_phonon_percent_of_heat_carrying_phonons_scattering": 4, "tunnelling_percent_of_conductivity": 1}, "ground_state": {"method": "r²SCAN", "program": "dft", "energy_above_hull_meV_per_atom": 51, "magnetic_order": "none"}, "notes_on_the_results": {"notes": ["Its phonons live so long that scattering by electrons, which is left out, may well dominate. So the conductivity may be several times too high, and fall too fast with temperature.", "The direction of the lowest principal value lies 38° from c.", "The conductivity would be 5% higher without four-phonon scattering, and unchanged in the relaxation-time approximation.", "Our own correction for the longest sound waves, which phono3py's mesh samples poorly, gives 9% of the conductivity.", "A separate calculation of its harmonic spectrum, by frozen waves, found no imaginary mode at its own wavevectors."]}, "run_times": {"this_property": ["Drawing of randomly displaced supercells: 1 s on 4 vCPUs (AMD EPYC).", "r²SCAN single point, 194 runs: from 8 s (21 atoms, 36 k-points) to 80 s (35 atoms, 4×4×4 k-mesh) on 16 vCPUs, summing to 82 min.", "r²SCAN single point, 16 runs (21 atoms, 3×3×3 k-mesh): 29 to 63 s each on 4 vCPUs (AMD EPYC), summing to 11 min.", "phono3py and FourPhonon, phonon Boltzmann transport with three-phonon scattering and randomly sampled four-phonon processes, after a fit of force constants to given forces (7 atoms, 1,710 three-phonon q-points): 6.2 min on 16 vCPUs (AMD EPYC).", "Together these used 24 vCPU-hours."]}}